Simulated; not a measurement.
{"material": "amorphous SiO₂/largely crystalline HfO₂ with an oxide layer of Ba, at 10.9×10¹⁴ cations/cm²", "family": "thinner and thicker dipole layers between amorphous silica and largely crystalline hafnia", "design": {"dopant": "Ba", "codopant": null, "share": 50, "cations": 12}, "added_cations_1e14_per_cm2": {"Ba": 10.88}, "method": "Learned potentials made this structure. NEP89 quenched the two films, and PET-MAD relaxed them, and then, with every mass set to 25 u, melted the middle of the stack at 5000 K, held it at 3200 K for 4.5 ps, cooled it to 1400 K in 9 ps and then to 100 K, and relaxed it. r²SCAN at 500 eV (PAW, Γ point, dipole correction) then relaxed it for up to 12 steps, towards 0.12 eV/Å. Atoms tagged 0 stayed where the potentials put them, and those tagged 2 moved as one body. The undoped stacks' and crystalline oxides' values were calculated beforehand in the DFT code, with the same PAW files. A threshold shift is the vacuum step of a blank, which is the same stack with a layer of HfO₂, less this stack's. The blank's layer has as many cations as this one. What HSE06 adds to the blank is taken from a blank with eight. No cell was tested for whether bonds still join the silica to the hafnia.", "check_against_measurements": "At this dose the method failed its check. With La, Al and Y, mean shifts from the blank were 0.37 V off, where predicting no shift gives 0.29, though the three came out in the measured order. From the stack with no layer, which wasn't the check's zero, they were 0.20 V off. The measured values were interpolated or scaled from other doses, and the other elements and quantities are unchecked at this one. No measured shift was compared for Ba.", "limits": "There is no silicon channel, gate metal or fixed charge, and the layer was put at the interface by hand. The potentials have no explicit long-range electrostatics. PET-MAD's energies favour large dipoles more than r²SCAN's do, so it probably exaggerates differences between layers. The slab's free faces can set its gap. The melt's height is fixed by an assumed volume for each oxide, which the added thickness mostly repeats.", "note": "This is one small glass. Its step scatters from glass to glass by 0.6 to 1.2 V, depending on the layer, so only the mean of many is a prediction. A state's shares are as the DFT code divides it among the atoms, and another division would give other shares.", "zero_of_the_shifts": "The blank only adds HfO₂ to HfO₂, which should shift nothing, yet its vacuum step lies 0.41 ± 0.05 V from that of the stack with no layer, for an unknown cause. So the zero of these shifts is unsure by about that much, and those from the blank were mostly more negative than the measured ones.", "threshold_shift_of_all_cells_V": {"mean": -1.905, "standard_error": 0.092, "cells": 128, "mean_from_the_stack_with_no_layer": -1.495}, "r2SCAN": {"vacuum_step_hafnia_less_silica_eV": -0.603, "slab_gap_eV": 4.098, "highest_filled_state_shares": {"Si": 0.0, "O": 0.9, "Hf": 0.0, "Ba": 0.09}, "lowest_empty_state_shares": {"Si": 0.04, "O": 0.57, "Hf": 0.23, "Ba": 0.16}, "threshold_shift_V": -1.958, "largest_force_left_eV_per_angstrom": 0.11, "dopants": {"Ba": {"effective_coordination_number": 5.75, "oxygen_bond_angstrom": 2.709, "share_of_its_oxygens_on_Si": 0.57, "share_of_its_oxygens_on_Hf": 0.45}}, "Si_O_Si_bridges": 40, "oxygens_on_one_Si": 16, "O_O_bonds": 0}, "structure_from_the_learned_potentials": {"cell_angstrom": [10.5, 10.5, 31.0], "elements": "Si O O O O O Si Si Si O O Si O O O O Si O Si O O Si Si O O O Si O O Si O O Si Si O Si O Si O O Si Si Si O O O O O Si O O O O O O O O O Si O O O Si O Si O Si O O O Si O Hf Hf Hf O O O O O O O O O O O O Hf Hf Hf O O Hf Hf Hf O Hf Hf O Hf Hf O O O O O Hf O O O Hf Hf O Hf O O O Hf O Hf O O O O O O O O Hf O O O O O O Hf Hf Hf O Hf O O O O Ba Ba Ba O O Ba Ba O O Ba O Ba O Ba O O Ba Ba Ba O Ba O O O", "tags": "111000101110100101011000000101000111100011001001010100101011011010010101222211222112211111121122212121211122111121112212211112222212212122211122111111111111111111111111", "positions_angstrom": [[10.092, 7.297, 11.741], [9.341, 5.017, 9.586], [4.684, 10.013, 9.902], [1.648, 9.165, 5.481], [3.771, 7.743, 5.103], [7.476, 1.032, 5.744], [0.596, 1.059, 13.972], [8.667, 5.42, 8.158], [5.156, 8.393, 13.142], [9.71, 1.843, 13.81], [7.031, 3.82, 10.243], [5.131, 8.196, 5.89], [8.146, 10.144, 12.21], [7.151, 5.95, 8.038], [3.136, 3.356, 7.047], [3.834, 8.844, 12.196], [9.757, 3.975, 6.135], [9.926, 6.652, 13.184], [4.71, 3.02, 7.019], [4.706, 3.254, 11.207], [1.578, 4.388, 9.219], [0.182, 9.459, 6.097], [2.316, 7.725, 5.8], [6.136, 0.165, 7.767], [9.752, 8.157, 5.76], [8.655, 4.036, 7.324], [6.038, 0.501, 6.207], [0.39, 8.745, 11.882], [9.465, 2.635, 5.33], [0.347, 4.903, 10.239], [4.958, 1.707, 6.081], [1.26, 6.576, 5.38], [10.224, 6.617, 5.945], [3.626, 9.054, 10.598], [1.118, 0.692, 12.407], [5.754, 2.88, 10.057], [10.324, 7.998, 16.247], [5.891, 5.716, 7.049], [1.317, 1.88, 8.348], [0.708, 3.971, 6.852], [6.122, 10.48, 9.358], [6.826, 3.848, 15.613], [0.189, 0.71, 8.507], [9.818, 6.382, 7.516], [6.34, 8.139, 11.991], [0.458, 9.828, 7.673], [9.933, 0.17, 5.382], [6.425, 1.346, 10.183], [9.016, 1.282, 6.098], [0.282, 3.869, 11.458], [6.062, 6.858, 5.875], [10.421, 0.344, 10.072], [9.345, 1.273, 7.718], [4.539, 5.926, 7.94], [3.632, 7.629, 9.798], [2.402, 7.455, 7.41], [8.662, 7.663, 11.057], [9.585, 5.311, 5.207], [0.884, 10.124, 11.22], [6.676, 5.394, 16.135], [4.741, 8.423, 7.461], [2.224, 9.825, 10.392], [10.162, 9.615, 16.108], [5.104, 2.772, 8.563], [7.64, 8.934, 11.327], [5.697, 9.625, 5.384], [1.774, 3.389, 7.917], [0.604, 6.434, 10.771], [5.662, 4.224, 6.449], [7.25, 3.767, 14.029], [3.788, 7.325, 8.217], [7.231, 9.398, 9.809], [4.408, 4.496, 25.457], [7.908, 9.749, 25.475], [6.158, 1.832, 24.36], [7.908, 0.717, 24.082], [4.505, 8.314, 20.591], [8.352, 0.016, 19.964], [6.159, 8.454, 25.844], [4.409, 3.243, 23.872], [7.911, 8.498, 23.89], [3.889, 3.058, 19.552], [4.131, 6.071, 19.387], [6.156, 5.644, 25.889], [6.154, 0.398, 25.896], [0.962, 1.744, 20.064], [6.268, 2.21, 22.283], [0.68, 8.146, 18.326], [4.401, 6.222, 21.476], [3.976, 8.22, 18.624], [5.653, 4.54, 21.393], [4.408, 0.716, 24.075], [1.232, 8.209, 21.665], [9.968, 5.874, 20.488], [4.407, 9.75, 25.472], [0.907, 0.717, 24.076], [0.908, 4.498, 25.462], [7.641, 4.071, 21.836], [4.41, 8.496, 23.888], [2.406, 0.431, 20.328], [7.906, 4.496, 25.46], [2.509, 9.801, 22.007], [2.658, 0.4, 25.893], [6.55, 9.998, 22.005], [5.987, 7.09, 22.303], [2.764, 7.121, 22.32], [2.659, 7.086, 24.369], [9.654, 3.204, 25.835], [3.304, 10.15, 18.672], [4.793, 6.96, 13.77], [4.329, 2.876, 21.565], [0.666, 2.999, 21.667], [9.661, 8.457, 25.845], [4.651, 9.617, 22.099], [0.649, 4.275, 19.98], [2.414, 4.169, 17.502], [7.908, 5.972, 24.077], [9.657, 1.835, 24.364], [1.385, 6.825, 20.022], [9.659, 7.087, 24.37], [2.66, 5.645, 25.89], [0.996, 9.356, 19.996], [0.447, 10.096, 17.458], [9.673, 4.447, 22.028], [2.484, 2.077, 22.202], [2.659, 3.205, 25.828], [0.903, 3.244, 23.878], [9.659, 0.4, 25.897], [2.658, 1.833, 24.358], [7.907, 3.244, 23.875], [9.552, 7.146, 18.885], [9.658, 5.645, 25.89], [0.909, 5.969, 24.076], [9.657, 1.721, 22.251], [0.908, 8.495, 23.888], [7.856, 0.969, 21.533], [0.908, 9.751, 25.471], [6.158, 7.087, 24.368], [6.156, 3.202, 25.829], [2.584, 4.667, 19.366], [3.048, 4.566, 21.486], [9.942, 7.279, 21.983], [4.409, 5.969, 24.071], [2.658, 8.457, 25.842], [7.265, 0.962, 14.396], [6.407, 5.37, 12.112], [10.195, 4.373, 14.581], [4.351, 0.817, 21.014], [1.732, 1.964, 14.645], [1.763, 7.64, 14.149], [3.901, 5.541, 15.921], [7.864, 2.741, 20.386], [2.071, 5.211, 14.243], [8.792, 2.173, 11.252], [5.623, 9.455, 14.226], [9.38, 1.589, 18.315], [2.44, 7.549, 17.485], [3.214, 1.84, 16.881], [7.962, 5.512, 20.392], [5.35, 3.14, 15.915], [2.614, 3.383, 12.536], [7.4, 8.174, 20.261], [6.345, 4.329, 18.642], [8.653, 10.15, 16.105], [7.266, 7.854, 15.88], [5.658, 8.082, 17.772], [7.941, 3.095, 16.559], [0.475, 10.107, 14.75]]}, "structure_after_r2SCAN": {"cell_angstrom": [10.5, 10.5, 31.0], "elements": "Si O O O O O Si Si Si O O Si O O O O Si O Si O O Si Si O O O Si O O Si O O Si Si O Si O Si O O Si Si Si O O O O O Si O O O O O O O O O Si O O O Si O Si O Si O O O Si O Hf Hf Hf O O O O O O O O O O O O Hf Hf Hf O O Hf Hf Hf O Hf Hf O Hf Hf O O O O O Hf O O O Hf Hf O Hf O O O Hf O Hf O O O O O O O O Hf O O O O O O Hf Hf Hf O Hf O O O O Ba Ba Ba O O Ba Ba O O Ba O Ba O Ba O O Ba Ba Ba O Ba O O O", "tags": "111000101110100101011000000101000111100011001001010100101011011010010101222211222112211111121122212121211122111121112212211112222212212122211122111111111111111111111111", "positions_angstrom": [[10.102, 7.277, 11.698], [9.383, 5.048, 9.574], [4.722, 10.041, 9.91], [1.648, 9.165, 5.481], [3.771, 7.743, 5.103], [7.476, 1.032, 5.744], [0.783, 0.951, 13.887], [8.667, 5.42, 8.158], [5.212, 8.368, 13.046], [9.905, 1.75, 13.836], [7.157, 3.827, 10.069], [5.131, 8.196, 5.89], [8.246, 10.097, 12.134], [7.151, 5.95, 8.038], [3.136, 3.356, 7.047], [3.861, 8.858, 12.161], [9.757, 3.975, 6.135], [9.86, 6.616, 13.12], [4.71, 3.02, 7.019], [4.896, 3.337, 11.196], [1.611, 4.384, 9.214], [0.182, 9.459, 6.097], [2.316, 7.725, 5.8], [6.136, 0.165, 7.767], [9.752, 8.157, 5.76], [8.655, 4.036, 7.324], [6.038, 0.501, 6.207], [0.406, 8.721, 11.831], [9.465, 2.635, 5.33], [0.377, 4.898, 10.231], [4.958, 1.707, 6.081], [1.26, 6.576, 5.38], [10.224, 6.617, 5.945], [3.653, 9.066, 10.564], [1.223, 0.673, 12.287], [5.864, 2.906, 10.0], [10.536, 7.778, 15.945], [5.891, 5.716, 7.049], [1.317, 1.88, 8.348], [0.708, 3.971, 6.852], [6.161, 10.495, 9.352], [7.069, 3.666, 15.22], [0.189, 0.71, 8.507], [9.818, 6.382, 7.516], [6.384, 8.164, 11.884], [0.458, 9.828, 7.673], [9.933, 0.17, 5.382], [6.488, 1.359, 10.161], [9.016, 1.282, 6.098], [0.304, 3.84, 11.422], [6.062, 6.858, 5.875], [10.414, 0.328, 10.056], [9.345, 1.273, 7.718], [4.539, 5.926, 7.94], [3.67, 7.63, 9.793], [2.402, 7.455, 7.41], [8.702, 7.638, 10.945], [9.585, 5.311, 5.207], [0.908, 10.082, 11.151], [6.85, 5.214, 15.664], [4.741, 8.423, 7.461], [2.235, 9.786, 10.299], [10.377, 9.399, 15.879], [5.104, 2.772, 8.563], [7.702, 8.92, 11.234], [5.697, 9.625, 5.384], [1.774, 3.389, 7.917], [0.658, 6.417, 10.771], [5.662, 4.224, 6.449], [7.55, 3.557, 13.649], [3.788, 7.325, 8.217], [7.28, 9.4, 9.73], [4.698, 4.108, 25.025], [8.198, 9.36, 25.043], [6.447, 1.443, 23.928], [8.198, 0.328, 23.65], [4.79, 7.949, 20.202], [8.614, -0.297, 19.511], [6.449, 8.066, 25.412], [4.699, 2.854, 23.44], [8.201, 8.109, 23.457], [4.2, 2.753, 19.099], [4.377, 5.73, 18.972], [6.445, 5.255, 25.457], [6.444, 0.009, 25.464], [1.279, 1.449, 19.635], [6.544, 1.84, 21.849], [0.94, 7.839, 17.976], [4.685, 5.857, 21.077], [4.237, 7.873, 18.245], [5.91, 4.165, 20.962], [4.698, 0.327, 23.643], [1.507, 7.844, 21.29], [10.217, 5.537, 20.085], [4.697, 9.362, 25.04], [1.197, 0.328, 23.643], [1.197, 4.109, 25.03], [7.909, 3.726, 21.433], [4.7, 8.107, 23.456], [2.636, 0.064, 19.973], [8.196, 4.107, 25.028], [2.808, 9.417, 21.636], [2.948, 0.012, 25.461], [6.838, 9.645, 21.58], [6.289, 6.688, 21.87], [3.033, 6.722, 21.892], [2.949, 6.697, 23.937], [9.944, 2.816, 25.403], [3.54, 9.788, 18.317], [4.896, 6.901, 13.605], [4.608, 2.496, 21.119], [0.965, 2.68, 21.255], [9.951, 8.068, 25.413], [4.938, 9.28, 21.691], [0.881, 3.946, 19.552], [2.604, 3.837, 17.115], [8.198, 5.583, 23.645], [9.947, 1.446, 23.932], [1.649, 6.49, 19.602], [9.949, 6.699, 23.938], [2.949, 5.256, 25.458], [1.205, 9.029, 19.675], [0.72, 9.836, 17.197], [9.94, 4.096, 21.618], [2.766, 1.677, 21.771], [2.949, 2.816, 25.395], [1.193, 2.855, 23.446], [9.949, 0.011, 25.464], [2.948, 1.445, 23.926], [8.197, 2.856, 23.443], [9.811, 6.807, 18.48], [9.947, 5.256, 25.458], [1.199, 5.58, 23.644], [9.964, 1.36, 21.81], [1.198, 8.106, 23.456], [8.15, 0.62, 21.098], [1.198, 9.362, 25.039], [6.448, 6.698, 23.936], [6.446, 2.814, 25.397], [2.826, 4.334, 18.967], [3.28, 4.168, 21.066], [10.212, 6.916, 21.592], [4.699, 5.581, 23.639], [2.948, 8.068, 25.41], [7.422, 0.786, 14.353], [6.609, 5.385, 11.984], [10.37, 4.283, 14.558], [4.626, 0.452, 20.569], [1.981, 1.787, 14.531], [1.954, 7.492, 13.957], [4.096, 5.244, 15.584], [8.136, 2.408, 19.971], [2.204, 5.062, 13.946], [8.814, 2.205, 11.38], [5.665, 9.401, 14.161], [9.684, 1.398, 17.96], [2.687, 7.25, 17.072], [3.545, 1.488, 16.606], [8.218, 5.172, 19.994], [5.638, 2.872, 15.494], [2.694, 3.207, 12.316], [7.654, 7.848, 19.808], [6.601, 4.062, 18.258], [8.868, 9.927, 15.939], [7.528, 7.628, 15.489], [5.932, 7.781, 17.417], [8.19, 2.999, 16.225], [0.663, 9.941, 14.532]]}, "run_times": ["melt and quench of 2 cells with the learned potential PET-MAD, 64 runs (168 atoms): 2,013 to 5,289 s each on 4 vCPUs (AMD EPYC, Intel Xeon).", "r²SCAN relaxation, 127 runs (168 atoms): 137 to 1,746 s each on 16 vCPUs (AMD EPYC, Intel Xeon).", "HSE06 single point, 4 runs (168 atoms): 495 to 1,125 s each on 16 vCPUs (AMD EPYC, Intel Xeon).", "r²SCAN relaxation (168 atoms): 643 s on 16 vCPUs (AMD EPYC)."]}